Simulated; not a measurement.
{"material": "amorphous HfO₂ on Si", "family": "amorphous insulators on silicon, germanium and other cubic channels", "design": {"channel": "Si", "host": "Hf", "guest": null, "share": 0.5, "nitrogen": 0}, "what": "one periodic stack of amorphous HfO₂ and Si(001), with two interfaces", "formula": "Hf37O90Si88", "method": "A stack is periodic, with two abrupt interfaces on Si(001), and has no native oxide, interlayer, hydrogen or fixed charge. The insulator has just enough extra anions to take the electrons of the faces' cut bonds. The insulator was melted and quenched between the faces by the learned potential PET-MAD, with every mass set to 25 u, under restraints that keep the channel whole, its back bonds free of anions, the anions apart and the film unpolarised. Then r²SCAN relaxed it for up to about eight steps at one k-point, with the channel's inner planes held, and lined up the two sides by the potentials at their atoms. The insulator's edges are medians over 6 cells of the glass alone, which PET-MAD quenched and r²SCAN relaxed. They are from PBE0 with 1/ε∞ of exact exchange, in one snapshot of PET-MAD's zero-point and 300 K vibrations. The channel's edges are HSE06's at r²SCAN's lattice, with the valence edge raised as spin–orbit coupling raises r²SCAN's. The code is our DFT code, but for the channel's lattice and spin–orbit shift and the glass's ε∞, which are VASP's.", "check_against_measurements": {"summary": "This method failed its check, against internal photoemission from one group on 12 channels and photoemission from seven groups on silicon. Between channels, a change in the insulator's conduction edge over the channel's valence edge was 0.68 eV off (root mean square), where 0.5 was allowed and predicting no change gives 0.70. A change of insulator was 0.69 eV off for electrons, against 0.64, and 0.87 for holes, against 0.92. Without silica, both were about twice as far off as predicting no change. Against internal photoemission, the conduction edges of insulators other than silica lay 0.5 eV too low on silicon, on average, and 0.5 eV too high on germanium. Barriers for holes were 0.7 eV too high on average, and Al₂O₃'s and HfO₂'s on silicon 0.9 to 2.3 eV too high. Nine of the alloy channels weren't compared, SiGe among them. The channel's gap, which the barrier for electrons subtracts, is unchecked, as are the density, the permittivity and the bonds.", "properties": {}}, "caveats": ["The potential feels no long-range field, and it sets where the ions near the interface end up, and so the interface's dipole. Melting eight pairs again in r²SCAN moved their mean barriers by up to 0.7 eV, and the standard errors leave that out.", "A stack has a gap if r²SCAN gives it over 0.3 eV at its one k-point. The others are averaged in, and the mean is unsound if they are the majority.", "By our own rule, a cell is partly crystallised if its cations' strongest Bragg peak is over half a perfect crystal's. Glassy ones have 0.15 to 0.4 of it, and some lie between.", "The hybrid's gaps of these glasses can miss those of real films by about 2 eV either way. Silica's is 9.9 eV against a measured 8.9 (Afanas'ev and Stesmans, 2000)."], "against_photoemission": "In this design's mean, the insulator's conduction edge over the channel's valence edge is 0.30 eV below the median of 3 series of measurements (whose values span 0.1 eV), and the barrier for holes is 0.92 eV above the median of 6 series of measurements (whose values span 0.6 eV).", "this_stack": {"electron_barrier_ev": 1.632, "hole_barrier_ev": 3.483, "r2scan_gap_at_one_k_point_ev": 1.159}, "mean_of_all_stacks": {"electron_barrier_ev": 1.608, "hole_barrier_ev": 3.508, "percent_with_a_gap": 100.0}, "partly_crystallised": false, "strongest_bragg_peak_of_the_cations": 0.482, "mean_atom_of_the_channel_faces": {"bonds_to_insulator_anions": 2.0, "bonds_to_insulator_cations": 0.0, "bonds_along_the_face": 0.0, "share_with_under_four_bonds": 0.0}, "largest_force_left_ev_angstrom": 0.076, "quench_ps": 13.8, "structure_from_learned_potential": {"lattice_angstrom": [[10.88, 0.0, 0.0], [0.0, 10.88, 0.0], [0.0, 0.0, 29.631]], "sites_fractional": [["Si", 0.9841, 0.9776, 0.4581], ["Si", 0.2643, 0.257, 0.4599], ["Si", 0.026, 0.5181, 0.4648], ["Si", 0.2348, 0.7201, 0.4566], ["Si", 0.5281, 0.0172, 0.4625], ["Si", 0.7335, 0.2276, 0.4642], ["Si", 0.486, 0.4478, 0.4686], ["Si", 0.7658, 0.7666, 0.4582], ["Si", 0.1251, 0.373, 0.4158], ["Si", 0.3796, 0.1195, 0.4153], ["Si", 0.1267, 0.8675, 0.4131], ["Si", 0.3861, 0.6096, 0.4183], ["Si", 0.6258, 0.3636, 0.4155], ["Si", 0.8762, 0.1253, 0.4156], ["Si", 0.6251, 0.8752, 0.4134], ["Si", 0.8769, 0.6184, 0.4168], ["Si", 0.9996, 0.2507, 0.369], ["Si", 0.2509, 0.9983, 0.3687], ["Si", 0.9965, 0.7461, 0.3677], ["Si", 0.2521, 0.4982, 0.3691], ["Si", 0.4988, 0.2466, 0.3676], ["Si", 0.7513, 0.0009, 0.3677], ["Si", 0.4984, 0.7456, 0.3696], ["Si", 0.7483, 0.4968, 0.3699], ["Si", 0.125, 0.125, 0.3213], ["Si", 0.375, 0.375, 0.3213], ["Si", 0.125, 0.625, 0.3213], ["Si", 0.375, 0.875, 0.3213], ["Si", 0.625, 0.125, 0.3213], ["Si", 0.875, 0.375, 0.3213], ["Si", 0.625, 0.625, 0.3213], ["Si", 0.875, 0.875, 0.3213], ["Si", 0.0, 0.0, 0.2754], ["Si", 0.25, 0.25, 0.2754], ["Si", 0.0, 0.5, 0.2754], ["Si", 0.25, 0.75, 0.2754], ["Si", 0.5, 0.0, 0.2754], ["Si", 0.75, 0.25, 0.2754], ["Si", 0.5, 0.5, 0.2754], ["Si", 0.75, 0.75, 0.2754], ["Si", 0.125, 0.375, 0.2295], ["Si", 0.375, 0.125, 0.2295], ["Si", 0.125, 0.875, 0.2295], ["Si", 0.375, 0.625, 0.2295], ["Si", 0.625, 0.375, 0.2295], ["Si", 0.875, 0.125, 0.2295], ["Si", 0.625, 0.875, 0.2295], ["Si", 0.875, 0.625, 0.2295], ["Si", 0.0, 0.25, 0.1836], ["Si", 0.25, 0.0, 0.1836], ["Si", 0.0, 0.75, 0.1836], ["Si", 0.25, 0.5, 0.1836], ["Si", 0.5, 0.25, 0.1836], ["Si", 0.75, 0.0, 0.1836], ["Si", 0.5, 0.75, 0.1836], ["Si", 0.75, 0.5, 0.1836], ["Si", 0.125, 0.125, 0.1377], ["Si", 0.375, 0.375, 0.1377], ["Si", 0.125, 0.625, 0.1377], ["Si", 0.375, 0.875, 0.1377], ["Si", 0.625, 0.125, 0.1377], ["Si", 0.875, 0.375, 0.1377], ["Si", 0.625, 0.625, 0.1377], ["Si", 0.875, 0.875, 0.1377], ["Si", 0.0008, 0.9996, 0.0891], ["Si", 0.2461, 0.251, 0.0901], ["Si", 0.9938, 0.5046, 0.0938], ["Si", 0.2442, 0.7544, 0.09], ["Si", 0.4909, 0.008, 0.0931], ["Si", 0.7467, 0.2526, 0.092], ["Si", 0.4941, 0.5047, 0.0909], ["Si", 0.7461, 0.7533, 0.0918], ["Si", 0.1127, 0.3785, 0.0484], ["Si", 0.3667, 0.1241, 0.0423], ["Si", 0.1193, 0.8742, 0.0388], ["Si", 0.3656, 0.6258, 0.0441], ["Si", 0.6161, 0.3756, 0.0462], ["Si", 0.8699, 0.1258, 0.0459], ["Si", 0.6145, 0.8809, 0.0503], ["Si", 0.8727, 0.6288, 0.0466], ["Si", 0.9779, 0.2678, 0.0012], ["Si", 0.2742, 0.9723, 0.9933], ["Si", 0.0054, 0.7261, 0.9943], ["Si", 0.2111, 0.5192, 0.0017], ["Si", 0.5114, 0.2338, 0.9988], ["Si", 0.7165, 0.0226, 0.0047], ["Si", 0.4827, 0.7702, 0.0033], ["Si", 0.7643, 0.4829, 0.0051], ["O", 0.2734, 0.9966, 0.5688], ["O", 0.0618, 0.7644, 0.7698], ["O", 0.2609, 0.8033, 0.841], ["O", 0.5389, 0.2052, 0.5847], ["O", 0.9865, 0.2564, 0.6709], ["O", 0.7048, 0.4845, 0.8705], ["Hf", 0.5992, 0.6339, 0.906], ["O", 0.4575, 0.7716, 0.8837], ["O", 0.2067, 0.0762, 0.7731], ["Hf", 0.6775, 0.0777, 0.6097], ["Hf", 0.0942, 0.3844, 0.8443], ["O", 0.4288, 0.5037, 0.6978], ["Hf", 0.8919, 0.8591, 0.759], ["O", 0.7377, 0.7431, 0.5115], ["O", 0.6214, 0.1335, 0.9935], ["O", 0.9772, 0.429, 0.7971], ["Hf", 0.8616, 0.8471, 0.5453], ["O", 0.9763, 0.9549, 0.8097], ["O", 0.1369, 0.6163, 0.4756], ["O", 0.9799, 0.4254, 0.8937], ["Hf", 0.1011, 0.1124, 0.9022], ["O", 0.2353, 0.5048, 0.8641], ["O", 0.2559, 0.4336, 0.9607], ["Hf", 0.6198, 0.5253, 0.7131], ["O", 0.6407, 0.1869, 0.7094], ["O", 0.6156, 0.3762, 0.666], ["O", 0.2598, 0.6577, 0.6894], ["O", 0.1864, 0.0621, 0.6719], ["O", 0.5118, 0.0248, 0.9181], ["Hf", 0.3682, 0.608, 0.6288], ["O", 0.1123, 0.623, 0.9835], ["O", 0.2147, 0.498, 0.6142], ["O", 0.9311, 0.765, 0.949], ["O", 0.0227, 0.2605, 0.577], ["O", 0.4591, 0.466, 0.6058], ["Hf", 0.2522, 0.4796, 0.7364], ["O", 0.7241, 0.2391, 0.9115], ["O", 0.5628, 0.6805, 0.7474], ["O", 0.2356, 0.3551, 0.7891], ["O", 0.7562, 0.4936, 0.5883], ["O", 0.6301, 0.1227, 0.4777], ["Hf", 0.9079, 0.548, 0.7556], ["O", 0.8735, 0.8751, 0.4702], ["Hf", 0.0035, 0.0596, 0.6623], ["Hf", 0.7853, 0.2786, 0.6733], ["O", 0.8144, 0.0954, 0.6598], ["O", 0.5385, 0.3859, 0.7565], ["O", 0.2918, 0.782, 0.5008], ["Hf", 0.1009, 0.6304, 0.5819], ["O", 0.7882, 0.2913, 0.5101], ["Hf", 0.3828, 0.8484, 0.5516], ["O", 0.4924, 0.7147, 0.5799], ["Hf", 0.8873, 0.3755, 0.5595], ["O", 0.5091, 0.9597, 0.5998], ["Hf", 0.3164, 0.1827, 0.8151], ["Hf", 0.6768, 0.7008, 0.8037], ["O", 0.0275, 0.6986, 0.638], ["Hf", 0.1578, 0.9067, 0.7999], ["O", 0.9806, 0.4802, 0.6118], ["Hf", 0.093, 0.7365, 0.7022], ["O", 0.4588, 0.7516, 0.6641], ["O", 0.9803, 0.9825, 0.9], ["Hf", 0.3535, 0.6392, 0.846], ["O", 0.7176, 0.754, 0.8729], ["Hf", 0.6458, 0.0062, 0.7247], ["O", 0.8691, 0.3746, 0.985], ["Hf", 0.6003, 0.1373, 0.8787], ["O", 0.1979, 0.1886, 0.5014], ["Hf", 0.5982, 0.3919, 0.579], ["Hf", 0.4655, 0.2981, 0.7009], ["Hf", 0.857, 0.1118, 0.8199], ["O", 0.5566, 0.4512, 0.5168], ["Hf", 0.8349, 0.8787, 0.9082], ["O", 0.3258, 0.622, 0.7769], ["O", 0.715, 0.2401, 0.8196], ["O", 0.4791, 0.9496, 0.5071], ["O", 0.2431, 0.0137, 0.9404], ["O", 0.8584, 0.695, 0.7968], ["O", 0.4719, 0.9344, 0.7329], ["O", 0.0041, 0.2015, 0.8487], ["O", 0.7588, 0.9939, 0.5639], ["O", 0.7455, 0.019, 0.8613], ["O", 0.465, 0.2799, 0.9494], ["Hf", 0.8513, 0.6087, 0.6412], ["O", 0.9943, 0.9106, 0.7035], ["O", 0.6588, 0.9349, 0.6642], ["O", 0.8929, 0.6953, 0.7078], ["O", 0.7222, 0.5252, 0.9536], ["O", 0.2602, 0.3409, 0.689], ["O", 0.5708, 0.7142, 0.965], ["O", 0.5368, 0.5939, 0.8314], ["O", 0.7204, 0.5216, 0.775], ["O", 0.4248, 0.1337, 0.668], ["O", 0.7569, 0.9582, 0.9579], ["O", 0.7028, 0.8612, 0.769], ["Hf", 0.3995, 0.7493, 0.7275], ["O", 0.4031, 0.1855, 0.7528], ["Hf", 0.6135, 0.3959, 0.8181], ["O", 0.2398, 0.2231, 0.5998], ["Hf", 0.8132, 0.3939, 0.9133], ["O", 0.4785, 0.2983, 0.8531], ["O", 0.3779, 0.8649, 0.9817], ["O", 0.0816, 0.5446, 0.7239], ["O", 0.7573, 0.2635, 0.6055], ["O", 0.0109, 0.0083, 0.5112], ["Hf", 0.1311, 0.3411, 0.6342], ["Hf", 0.3535, 0.3806, 0.9092], ["Hf", 0.3139, 0.0439, 0.7179], ["O", 0.8184, 0.0523, 0.7565], ["O", 0.3666, 0.3581, 0.4776], ["O", 0.015, 0.007, 0.6007], ["O", 0.0079, 0.7441, 0.5451], ["O", 0.8211, 0.4626, 0.6977], ["O", 0.2579, 0.724, 0.5905], ["O", 0.4483, 0.0572, 0.8371], ["Hf", 0.6099, 0.7879, 0.6245], ["O", 0.6703, 0.6378, 0.6613], ["O", 0.2303, 0.2601, 0.8767], ["O", 0.7929, 0.759, 0.6032], ["O", 0.2193, 0.0316, 0.8545], ["Hf", 0.3769, 0.9407, 0.8866], ["Hf", 0.3874, 0.1134, 0.6032], ["Hf", 0.1173, 0.1063, 0.5551], ["O", 0.4427, 0.5372, 0.9051], ["O", 0.9851, 0.4805, 0.5163], ["O", 0.2463, 0.8654, 0.7357], ["O", 0.0391, 0.2082, 0.9564]]}, "structure_after_r2scan": {"lattice_angstrom": [[10.88, 0.0, 0.0], [0.0, 10.88, 0.0], [0.0, 0.0, 29.631]], "sites_fractional": [["Si", 0.9899, 0.9811, 0.4566], ["Si", 0.2674, 0.2604, 0.4568], ["Si", 0.0294, 0.5191, 0.4602], ["Si", 0.238, 0.7216, 0.4562], ["Si", 0.531, 0.0198, 0.4598], ["Si", 0.7328, 0.2326, 0.4638], ["Si", 0.4852, 0.4532, 0.4645], ["Si", 0.7711, 0.7707, 0.4574], ["Si", 0.128, 0.3743, 0.4134], ["Si", 0.3819, 0.1212, 0.4141], ["Si", 0.1314, 0.8699, 0.4129], ["Si", 0.3875, 0.6133, 0.4171], ["Si", 0.6272, 0.3666, 0.4143], ["Si", 0.8792, 0.1303, 0.4165], ["Si", 0.6284, 0.8763, 0.4128], ["Si", 0.8784, 0.6212, 0.4158], ["Si", 0.0007, 0.2518, 0.3679], ["Si", 0.253, 0.0, 0.3678], ["Si", 0.9989, 0.7489, 0.3674], ["Si", 0.2541, 0.5006, 0.3679], ["Si", 0.5007, 0.248, 0.3667], ["Si", 0.7543, 0.0035, 0.3678], ["Si", 0.5005, 0.7478, 0.3688], ["Si", 0.7499, 0.4987, 0.369], ["Si", 0.125, 0.125, 0.3213], ["Si", 0.375, 0.375, 0.3213], ["Si", 0.125, 0.625, 0.3213], ["Si", 0.375, 0.875, 0.3213], ["Si", 0.625, 0.125, 0.3213], ["Si", 0.875, 0.375, 0.3213], ["Si", 0.625, 0.625, 0.3213], ["Si", 0.875, 0.875, 0.3213], ["Si", 0.0, 0.0, 0.2754], ["Si", 0.25, 0.25, 0.2754], ["Si", 0.0, 0.5, 0.2754], ["Si", 0.25, 0.75, 0.2754], ["Si", 0.5, 0.0, 0.2754], ["Si", 0.75, 0.25, 0.2754], ["Si", 0.5, 0.5, 0.2754], ["Si", 0.75, 0.75, 0.2754], ["Si", 0.125, 0.375, 0.2295], ["Si", 0.375, 0.125, 0.2295], ["Si", 0.125, 0.875, 0.2295], ["Si", 0.375, 0.625, 0.2295], ["Si", 0.625, 0.375, 0.2295], ["Si", 0.875, 0.125, 0.2295], ["Si", 0.625, 0.875, 0.2295], ["Si", 0.875, 0.625, 0.2295], ["Si", 0.0, 0.25, 0.1836], ["Si", 0.25, 0.0, 0.1836], ["Si", 0.0, 0.75, 0.1836], ["Si", 0.25, 0.5, 0.1836], ["Si", 0.5, 0.25, 0.1836], ["Si", 0.75, 0.0, 0.1836], ["Si", 0.5, 0.75, 0.1836], ["Si", 0.75, 0.5, 0.1836], ["Si", 0.125, 0.125, 0.1377], ["Si", 0.375, 0.375, 0.1377], ["Si", 0.125, 0.625, 0.1377], ["Si", 0.375, 0.875, 0.1377], ["Si", 0.625, 0.125, 0.1377], ["Si", 0.875, 0.375, 0.1377], ["Si", 0.625, 0.625, 0.1377], ["Si", 0.875, 0.875, 0.1377], ["Si", 0.0019, 0.9993, 0.0892], ["Si", 0.2478, 0.25, 0.0898], ["Si", 0.9954, 0.5033, 0.0932], ["Si", 0.2461, 0.7536, 0.0898], ["Si", 0.4929, 0.0068, 0.0925], ["Si", 0.7478, 0.252, 0.0916], ["Si", 0.4957, 0.5037, 0.0907], ["Si", 0.7474, 0.7527, 0.0914], ["Si", 0.1164, 0.3785, 0.0473], ["Si", 0.3702, 0.1249, 0.0409], ["Si", 0.1223, 0.875, 0.0384], ["Si", 0.3687, 0.6261, 0.0435], ["Si", 0.6184, 0.376, 0.0451], ["Si", 0.873, 0.1261, 0.0453], ["Si", 0.6177, 0.881, 0.049], ["Si", 0.8755, 0.6299, 0.0454], ["Si", 0.9812, 0.2681, 0.0005], ["Si", 0.278, 0.972, 0.9928], ["Si", 0.011, 0.7269, 0.9938], ["Si", 0.2151, 0.5208, 0.0011], ["Si", 0.5165, 0.2334, 0.9974], ["Si", 0.7202, 0.0238, 0.004], ["Si", 0.485, 0.771, 0.0025], ["Si", 0.7681, 0.4828, 0.0044], ["O", 0.2839, 0.0032, 0.5669], ["O", 0.0719, 0.7699, 0.7677], ["O", 0.2733, 0.8083, 0.8377], ["O", 0.5484, 0.2129, 0.581], ["O", 0.9982, 0.2659, 0.6683], ["O", 0.7154, 0.4886, 0.8689], ["Hf", 0.6076, 0.6366, 0.9053], ["O", 0.4652, 0.7745, 0.8821], ["O", 0.2204, 0.0807, 0.7718], ["Hf", 0.6885, 0.086, 0.608], ["Hf", 0.1027, 0.3888, 0.8432], ["O", 0.4409, 0.5112, 0.695], ["Hf", 0.9018, 0.8656, 0.7566], ["O", 0.7459, 0.7507, 0.5111], ["O", 0.6277, 0.1351, 0.9904], ["O", 0.9925, 0.4392, 0.7948], ["Hf", 0.8744, 0.8539, 0.5433], ["O", 0.9878, 0.9623, 0.8066], ["O", 0.1389, 0.6168, 0.4735], ["O", 0.988, 0.4316, 0.8917], ["Hf", 0.108, 0.1164, 0.9009], ["O", 0.2452, 0.5083, 0.8621], ["O", 0.2645, 0.4384, 0.9595], ["Hf", 0.6318, 0.5329, 0.7117], ["O", 0.6518, 0.1924, 0.7073], ["O", 0.6285, 0.3837, 0.666], ["O", 0.2717, 0.6636, 0.6874], ["O", 0.1961, 0.0755, 0.6706], ["O", 0.5176, 0.0259, 0.9167], ["Hf", 0.3833, 0.6119, 0.6275], ["O", 0.1175, 0.6241, 0.9814], ["O", 0.2294, 0.5033, 0.6105], ["O", 0.9405, 0.7705, 0.9478], ["O", 0.0318, 0.2646, 0.5748], ["O", 0.4769, 0.4726, 0.6034], ["Hf", 0.261, 0.4847, 0.7351], ["O", 0.7336, 0.2438, 0.9079], ["O", 0.5726, 0.6873, 0.746], ["O", 0.2458, 0.3589, 0.7871], ["O", 0.7661, 0.5004, 0.5859], ["O", 0.6302, 0.1262, 0.4762], ["Hf", 0.9196, 0.5568, 0.7537], ["O", 0.8796, 0.8787, 0.4681], ["Hf", 0.0134, 0.0671, 0.6606], ["Hf", 0.7968, 0.2865, 0.6717], ["O", 0.8265, 0.1037, 0.6574], ["O", 0.5484, 0.3943, 0.755], ["O", 0.2945, 0.7781, 0.5019], ["Hf", 0.1161, 0.6408, 0.5816], ["O", 0.7782, 0.2982, 0.5114], ["Hf", 0.3906, 0.8524, 0.5502], ["O", 0.5039, 0.7213, 0.5788], ["Hf", 0.8962, 0.38, 0.5573], ["O", 0.5207, 0.9672, 0.5979], ["Hf", 0.3275, 0.1887, 0.8137], ["Hf", 0.6876, 0.7072, 0.8028], ["O", 0.0388, 0.7061, 0.6368], ["Hf", 0.168, 0.9122, 0.7978], ["O", 0.993, 0.4892, 0.6077], ["Hf", 0.1056, 0.7442, 0.7004], ["O", 0.4724, 0.7569, 0.6629], ["O", 0.9812, 0.9919, 0.896], ["Hf", 0.3641, 0.6425, 0.8442], ["O", 0.7257, 0.7578, 0.8719], ["Hf", 0.6541, 0.0129, 0.7239], ["O", 0.8727, 0.375, 0.9838], ["Hf", 0.6052, 0.1396, 0.8779], ["O", 0.2, 0.1912, 0.4983], ["Hf", 0.61, 0.3983, 0.5727], ["Hf", 0.479, 0.3057, 0.6993], ["Hf", 0.8656, 0.1148, 0.8199], ["O", 0.5568, 0.4625, 0.5127], ["Hf", 0.841, 0.8823, 0.9075], ["O", 0.3368, 0.626, 0.7749], ["O", 0.7281, 0.2468, 0.8161], ["O", 0.481, 0.9513, 0.5042], ["O", 0.2455, 0.015, 0.9397], ["O", 0.8686, 0.7031, 0.7949], ["O", 0.4805, 0.9402, 0.7305], ["O", 0.0148, 0.2075, 0.8464], ["O", 0.7716, 0.0007, 0.5632], ["O", 0.7488, 0.0224, 0.8593], ["O", 0.4721, 0.2794, 0.9472], ["Hf", 0.8619, 0.6164, 0.6387], ["O", 0.0052, 0.9187, 0.7014], ["O", 0.6698, 0.9441, 0.6629], ["O", 0.9049, 0.7032, 0.7062], ["O", 0.7271, 0.5262, 0.9526], ["O", 0.2705, 0.3501, 0.6863], ["O", 0.573, 0.7142, 0.964], ["O", 0.5468, 0.5991, 0.8294], ["O", 0.7322, 0.5282, 0.7735], ["O", 0.4349, 0.1422, 0.6654], ["O", 0.7627, 0.961, 0.9569], ["O", 0.7122, 0.8666, 0.7672], ["Hf", 0.41, 0.7551, 0.7256], ["O", 0.4147, 0.1918, 0.751], ["Hf", 0.6246, 0.3998, 0.8168], ["O", 0.2511, 0.2299, 0.5967], ["Hf", 0.822, 0.398, 0.9122], ["O", 0.488, 0.3014, 0.8504], ["O", 0.3805, 0.8644, 0.9793], ["O", 0.0933, 0.5524, 0.7216], ["O", 0.7661, 0.2715, 0.6043], ["O", 0.0173, 0.0078, 0.5105], ["Hf", 0.1436, 0.3475, 0.6313], ["Hf", 0.3608, 0.3847, 0.9082], ["Hf", 0.3245, 0.052, 0.716], ["O", 0.8266, 0.0582, 0.7556], ["O", 0.3678, 0.3622, 0.4755], ["O", 0.0283, 0.0107, 0.5997], ["O", 0.0154, 0.7434, 0.5432], ["O", 0.8337, 0.471, 0.6959], ["O", 0.2704, 0.7348, 0.5921], ["O", 0.4568, 0.0597, 0.8359], ["Hf", 0.6215, 0.7961, 0.6229], ["O", 0.683, 0.6466, 0.66], ["O", 0.2389, 0.2638, 0.8751], ["O", 0.8047, 0.7671, 0.6019], ["O", 0.2267, 0.0348, 0.8533], ["Hf", 0.3822, 0.9423, 0.8858], ["Hf", 0.3993, 0.1206, 0.6004], ["Hf", 0.1272, 0.1105, 0.5531], ["O", 0.4528, 0.5386, 0.9026], ["O", 0.984, 0.4719, 0.5098], ["O", 0.2545, 0.872, 0.7322], ["O", 0.0409, 0.2114, 0.9546]]}, "definitions": "The barrier for holes is the channel's valence edge less the insulator's, and that for electrons is the insulator's conduction edge less the channel's. By our own rule, the glass's valence edge passes over one filled level for every 20 anions, which in oxides usually puts it 0.2 to 0.7 eV under the highest, and with nitrogen can put it further. Its conduction edge passes over up to as many empty levels that are spread over fewer than ten atoms.", "run_times": ["r²SCAN and HSE06 on the channel's crystal in our DFT code (8 atoms): 26 s on 16 vCPUs (Intel Xeon).", "melt, quench and vibrations of the glass with PET-MAD, 6 runs (99 atoms): 858 to 1,550 s each on 4 vCPUs (AMD EPYC, Intel Xeon).", "r²SCAN relaxation of the glass in our DFT code, 6 runs (99 atoms): 121 to 575 s each on 16 vCPUs (AMD EPYC, Intel Xeon).", "levels of the glass in our DFT code, once with HSE06 and twice with dielectric-dependent PBE0, 6 runs (99 atoms): 457 to 883 s each on 16 vCPUs (AMD EPYC, Intel Xeon).", "melt and quench of the insulator on the channel with PET-MAD, 10 runs (215 atoms): 598 to 1,640 s each on 16 vCPUs (AMD EPYC, Intel Xeon).", "r²SCAN relaxation of the stack in our DFT code, 10 runs (215 atoms): 132 to 196 s each on 16 vCPUs (AMD EPYC, Intel Xeon)."]}